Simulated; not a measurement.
{"formula": "Ti6IrSb", "space_group": "Pm-3", "property": "relaxed structure and formation energy", "method": {"name": "r²SCAN", "program": "dft", "known_error": "On alloys and other crystals with few anions or none in our tests, it missed measured formation enthalpies by 0.05 eV per atom and volumes by 1.5% on average. Its competing phases and elements may have used any of our builds. Put on one zero, their energies agreed within 0.13 meV per atom in nine of ten, but about one magnetic run in fifty ended in another state."}, "notes": ["A learned potential took the relaxation's first steps, and DFT finished it. No distortion of lower symmetry was looked for, except any that an order of spins or orbitals brings, so the crystal may be unstable against one.", "The values with spin–orbit coupling rest on a further run, with no atom moved and the spins started along c. All the others leave it out.", "The hull is built from a list of measured and predicted phases of these elements, in the same method. Most of those were relaxed by a learned potential and then loosely by DFT, which in a few left the potential's cell as it was.", "In our tests the cohesive energies of 22 transition metals missed by 0.4 eV per atom on average, and a compound carries its elements' errors in proportion.", "The states at the Fermi level are averaged over about 0.1 eV.", "The formation energy is relative to ω-Ti (lower in r²SCAN than its usual form), fcc Ir and rhombohedral Sb.", "Our list of phases has no other structure of this formula, so none was compared."], "caution": "Some of these results are doubtful; see the notes after them.", "structure": {"cell": {"a": 5.097}, "sites": [["Ti", "6f", 0.2369, 0, 0.5], ["Ir", "1a", 0, 0, 0], ["Sb", "1b", 0.5, 0.5, 0.5]], "relaxed_in": "r²SCAN", "before_relaxation": {"source": "a calculated one, made by putting other elements into a structure from the Materials Project or the Crystallography Open Database and relaxing it with the learned potential PET-OMat", "space_group": "Pm-3", "cell": {"a": 5.113}, "sites": [["Ti", "6f", 0.2373, 0, 0.5], ["Ir", "1a", 0, 0, 0], ["Sb", "1b", 0.5, 0.5, 0.5]]}}, "values": {"formation_energy_eV_per_atom": -0.513, "energy_above_hull_meV_per_atom": 16, "cohesive_energy_eV_per_atom": 5.24, "band_gap_eV": 0.0, "states_at_fermi_level_per_eV_per_atom": 1.14, "unenhanced_sommerfeld_coefficient_mJ_per_K2_per_mol_of_atoms": 2.7, "density_g_per_cm3": 7.54, "volume_Å3_per_atom": 16.55, "magnetic_order": "antiferromagnetic", "kind_of_order_is_decided_in_this_method": false, "net_moment_μB_per_formula_unit": 0.0, "formation_energy_with_spin_orbit_eV_per_atom": -0.516, "band_gap_with_spin_orbit_eV": 0.0, "states_at_fermi_level_with_spin_orbit_per_eV_per_atom": 1.15, "dimensions_of_bonding": 3, "is_polar": false, "nearest_neighbours_Å": {"Ti–Ti": 2.42, "Ti–Ir": 2.82, "Ti–Sb": 2.88}, "neighbours": {"Ti": "10 Ti (1 at 2.42, 1 at 2.68 and 8 at 3.12 Å), 2 Ir at 2.82 Å and 2 Sb at 2.88 Å", "Ir": "12 Ti at 2.82 Å [distorted icosahedron]", "Sb": "12 Ti at 2.88 Å [icosahedron]"}, "lowest_mixture_of_other_formulas": [{"formula": "Ti3Ir", "space_group": "Pm-3n", "share_of_atoms": 0.5, "formation_energy_eV_per_atom": -0.614, "structure_is_from": "the Materials Project"}, {"formula": "Ti3Sb", "space_group": "Pm-3n", "share_of_atoms": 0.5, "formation_energy_eV_per_atom": -0.444, "structure_is_from": "the Materials Project"}], "energy_above_that_mixture_meV_per_atom": 16}, "notes_on_the_results": {"notes": ["The relaxed crystal is itself among the listed phases, one from OQMD.", "The magnetic order is undecided, since the lowest states are too close to rank with confidence. Only some starts reach its moments, and DFT often gives such a metal moments that the real one lacks, so this one's may not be real."]}, "run_times": {"relaxation_and_ground_state": ["r²SCAN single point, 17 runs (8 atoms): from 5 s (256 k-points, light settings) to 44 s (250 k-points, spin-polarised, light settings) on 4 vCPUs (AMD EPYC), summing to 5.2 min.", "r²SCAN single point, 5 runs (16 atoms, spin-polarised): from 10 s (5×5×5 k-mesh, light settings) to 40 s (432 k-points) on 16 vCPUs (AMD EPYC), summing to 1.7 min.", "r²SCAN relaxation, 2 runs (spin-polarised): 12 s (8 atoms, 250 k-points, 5 steps) and 65 s (16 atoms, 432 k-points, 4 steps) on 16 vCPUs (AMD EPYC).", "r²SCAN single point with band energies (16 atoms, 432 k-points, bands at 154 k-points, spin-polarised): 57 s on 16 vCPUs (AMD EPYC).", "r²SCAN single point with density of states (16 atoms, 64 k-points, 512-point k-mesh for the density of states, spin-polarised): 25 s on 16 vCPUs (AMD EPYC).", "r²SCAN+SOC single point with density of states (16 atoms, 64 k-points, 512-point k-mesh for the density of states): 81 s on 16 vCPUs (AMD EPYC).", "Together these used 1.9 vCPU-hours."]}}